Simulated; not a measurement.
{"formula": "Ba3Pd3Ga8", "space_group": "Immm", "property": "Bader charges", "method": {"name": "r²SCAN, with Bader's analysis of the density", "program": "our DFT code", "known_error": "In our tests on over 100 crystals, our DFT code's and VASP's mean charges of an element differed by 0.01 e in the median, and by about 0.3 e at most, in perchlorates, where our DFT code's match a calculation with all the electrons."}, "notes": ["Sites are numbered by element in the order of the structure's list, and are given only where an element's atoms differ by 0.05 e or more.", "A Bader charge is not an oxidation state: in a salt it's usually smaller, and in an alloy it also counts how the atoms share the space.", "Our own script averages the atoms' charges, and gives any maximum of the density on a bond between two like atoms of a non-metal or metalloid to those atoms.", "Electrons between the atoms, as in an electride, count as an atom's unless the density has a maximum there."], "values": {"mean_charges_e": {"Ba": 1.22, "Pd": -0.77, "Ga": -0.17}, "charges_of_unlike_sites_e": {"Ba1": 1.29, "Ba2": 1.19, "Pd1": -0.71, "Pd2": -0.8, "Ga1": -0.06, "Ga2": -0.28}, "mean_basin_volumes_Å3": {"Ba": 26.8, "Pd": 22.8, "Ga": 20.9}}, "structure": {"cell": {"a": 4.41, "b": 11.377, "c": 12.595}, "sites": [["Ba", "2a", 0, 0, 0], ["Ba", "4i", 0, 0, 0.314], ["Pd", "2d", 0.5, 0, 0.5], ["Pd", "4h", 0, 0.2407, 0.5], ["Ga", "8l", 0, 0.293, 0.1091], ["Ga", "8l", 0, 0.3266, 0.3162]], "relaxed_in": "r²SCAN", "starting_structure": "a calculated one from the Alexandria database"}, "ground_state": {"method": "r²SCAN", "program": "our DFT code", "energy_above_hull_meV_per_atom": 63, "magnetic_order": "none"}, "run_times": {"this_property": ["Our DFT code, r²SCAN single point with Bader charges (14 atoms, 288 k-points): 17 s on 16 vCPUs (AMD EPYC)."]}}